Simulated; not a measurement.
{"formula": "Ti2NiPtCu2Al2", "space_group": "P-4m2", "property": "plasma frequency and Fermi velocity", "method": {"name": "r²SCAN", "program": "The DFT code and BoltzTraP2 26.3.1", "known_error": "In our tests on 28 metals, its plasma frequencies missed the measured ones by 13% in the median and were mostly too high, most of all in the magnets Fe and FeSn, at 1.7 and 2.6 times the measured."}, "notes": ["BoltzTraP2 interpolated the bands from 180 irreducible k-points. The sums over the Fermi surface are at 300 K, without spin–orbit coupling. The plasma frequency is Drude's, unscreened. All electrons are taken to have one mean free path λ, which isn't calculated. Correlations that make electrons heavier are left out."], "structure": {"cell": {"a": 4.224, "c": 6.095}, "sites": [["Ti", "2g", 0, 0.5, 0.2377], ["Ni", "1a", 0, 0, 0], ["Pt", "1c", 0.5, 0.5, 0.5], ["Cu", "1b", 0.5, 0.5, 0], ["Cu", "1d", 0, 0, 0.5], ["Al", "2g", 0, 0.5, 0.7588]], "relaxed_in": "r²SCAN", "starting_structure": "a calculated one from the Open Quantum Materials Database"}, "values": {"plasma_frequency_eV": 2.7, "rms_fermi_velocity_1e5_m_per_s": 3.03, "resistivity_times_mean_free_path_1e-16_ohm_m2": 22.0, "lowest_plasma_frequency_eV": 2.68, "highest_plasma_frequency_eV": 2.74, "resistivity_times_mean_free_path_along_best_axis_1e-16_ohm_m2": 21.7, "resistivity_times_mean_free_path_along_worst_axis_1e-16_ohm_m2": 22.6}, "ground_state": {"method": "r²SCAN", "program": "dft", "energy_above_hull_meV_per_atom": 6, "magnetic_order": "none"}, "notes_on_the_results": {"notes": ["The plasma frequency is 2.68 eV in the ab plane and 2.74 along c, with a root mean square of 2.70. On their own k-mesh, these sums have 0.41 states per eV and atom at the Fermi level.", "The resistivity times λ is 21.7 × 10⁻¹⁶ Ω m² in the ab plane and 22.6 along c, with a harmonic mean of 22.0."]}, "run_times": {"this_property": ["r²SCAN single point with band energies, 2 runs (8 atoms, 392 k-points): 20 s (bands at 75 k-points) and 27 s (bands at 180 k-points) on 4 vCPUs (AMD EPYC).", "r²SCAN single point with band energies (8 atoms, 392 k-points, bands at 320 k-points): 15 s on 16 vCPUs (AMD EPYC).", "BoltzTraP2, band interpolation and Boltzmann transport, 2 runs (8 atoms, 6 bands): 3 s (75 irreducible k-points) and 3 s (180 irreducible k-points) on 4 vCPUs (AMD EPYC).", "Together these used 7.5 vCPU-minutes."]}}